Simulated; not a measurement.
{"formula": "Ca2RhSbO6", "space_group": "P2_1/c", "property": "electronic permittivity and Born charges", "method": {"name": "HSE06 perturbation theory, with the ions held, on the structure from r²SCAN", "program": "dft", "known_error": "In our tests of HSE06 on 19 crystals without moments, the electronic permittivity was typically 2% from the measured one, and at worst 35% too low."}, "notes": ["The indices and the reflectance, at normal incidence, hold well below the gap and above the vibrations, and the polarisability is by Clausius and Mossotti's relation. A single permittivity is a mean over directions, and the single index and the reflectance follow from the mean electronic permittivity. The principal indices are listed lowest first, and the birefringence is their spread.", "Tensors have x along a and y in the plane of a and b, and a Born tensor is that of the atom at its site's listed position, with a row for each direction of the field. An element's sites are numbered in the structure's order.", "The structure's stability wasn't tested in HSE06.", "The values leave out spin–orbit coupling.", "The remaining notes are on the crystal's structure and ground state.", "In our tests on compounds of Rh, Ir, Pd, Pt or Au with oxygen or a halogen, the gap in r²SCAN was typically 30 to 50% narrower than HSE06's, which may itself be too wide."], "caution": "Some of these results are doubtful; see the notes after them.", "values": {"electronic_permittivity": 4.74, "refractive_index": 2.18, "principal_refractive_indices": [2.168, 2.174, 2.193], "birefringence": 0.024, "reflectance_below_the_gap": 0.137, "electronic_polarisability_Å3_per_formula_unit": 15.6, "electronic_permittivity_tensor": [[4.71, 0, 0.01], [0, 4.81, 0], [0.01, 0, 4.72]], "born_charges_e": [{"site": "Ca", "mean": 2.47, "tensor": [[2.49, 0.12, -0.04], [0.22, 2.49, -0.06], [0, -0.09, 2.42]]}, {"site": "Rh", "mean": 2.7, "tensor": [[2.67, 0.24, -0.29], [-0.19, 2.78, 0.06], [0.39, 0.16, 2.64]]}, {"site": "Sb", "mean": 5.59, "tensor": [[5.55, 0.62, 0.98], [-0.65, 5.71, 0.02], [-0.79, -0.36, 5.52]]}, {"site": "O1", "mean": -2.2, "tensor": [[-2.35, 0.85, 0], [0.98, -2.7, -0.15], [0.12, -0.13, -1.55]]}, {"site": "O2", "mean": -2.22, "tensor": [[-2.54, -1.0, -0.06], [-0.88, -2.56, -0.08], [0.16, -0.01, -1.58]]}, {"site": "O3", "mean": -2.19, "tensor": [[-1.72, 0.05, -0.24], [0.16, -1.48, -0.08], [-0.07, 0.03, -3.38]]}]}, "structure": {"cell": {"a": 5.426, "b": 5.597, "c": 9.377, "beta": 124.48}, "sites": [["Ca", "4e", 0.2317, 0.0582, 0.7482], ["Rh", "2a", 0, 0, 0], ["Sb", "2d", 0.5, 0, 0.5], ["O", "4e", 0.1517, 0.1952, 0.4496], ["O", "4e", 0.2524, 0.7076, 0.445], ["O", "4e", 0.3572, 0.0344, 0.2539]], "relaxed_in": "r²SCAN", "starting_structure": "a calculated one from the Alexandria database"}, "ground_state": {"method": "r²SCAN", "program": "dft", "energy_above_hull_meV_per_atom": 26, "magnetic_order": "none"}, "notes_on_the_results": {"notes": ["Where the gap without exact exchange is narrow or closed, as it is here, HSE06's electronic permittivity can be far off."]}, "run_times": {"this_property": ["HSE06 single point (20 atoms, 36 k-points): 22 s on 16 vCPUs (Intel Xeon).", "HSE06 DFPT permittivity and Born charges with their ground state (20 atoms, 36 k-points, further k-points of its own for the field's response): 4.5 min on 16 vCPUs (Intel Xeon).", "Together these used 78 vCPU-minutes."]}}